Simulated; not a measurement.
{"formula": "PdAuTe4", "space_group": "P2/m", "property": "orbital make-up of the electronic states", "method": {"name": "r²SCAN+rVV10, with Löwdin's projections of the states", "program": "our DFT code", "known_error": "In our tests on 61 crystals, our DFT code and VASP agreed within 0.05 eV on a centre and 1 point on a share nine times in ten, but another choice of orbitals often changes a share by 10 to 60% of itself, and typically moves a centre by 0.1 eV, or by 0.3 for an early metal's d and 0.7 for a metal's p."}, "notes": ["Our DFT code projects the states on free atoms' orbitals, made orthogonal by Löwdin's method, and our own script averages over energy, so counts and shares are approximate.", "A shell's centre is the mean energy of the middle 80% of its filled states, over all its element's atoms, and its marks are the means around their 10% and 90% points. Its count includes its share of the bonds, so a formally empty shell has one too.", "Energies are from the Fermi level, and states are counted down to −12 eV, or −17 for Te 5s and Te 5p. A shell may have gaps between its marks, so its centre is a mean and needn't be a level. Weight in a distant band can pull a mark far out, and the centre too.", "Densities of states are of both spins, and are converged to about 5%, except beside narrow peaks and in dips. Those at the Fermi level are averaged over about 0.1 eV, so beside a steep edge they take in its tail.", "The rest of the states lies in shells that aren't named, such as most elements' outer s, or in no orbital, as between the atoms. Most metals' empty p shells aren't projected on, so their neighbours' counts and shares take in part of that weight.", "These states are calculated without spin–orbit coupling, which would split Au 5d and Te 5p."], "values": {"filled_shells": {"Pd 4d": {"electrons_per_atom": 9.1, "centre_eV": -3.78, "lower_mark_eV": -5.3, "upper_mark_eV": -2.2}, "Au 5d": {"electrons_per_atom": 9.5, "centre_eV": -5.04, "lower_mark_eV": -6.2, "upper_mark_eV": -3.4}, "Te 5s": {"electrons_per_atom": 1.9, "centre_eV": -11.73, "lower_mark_eV": -13.2, "upper_mark_eV": -6.5}, "Te 5p": {"electrons_per_atom": 4.1, "centre_eV": -3.52, "lower_mark_eV": -6.3, "upper_mark_eV": -0.9}}, "states_at_the_fermi_level_per_eV_per_atom": 0.49, "mean_states_per_eV_per_atom_in_ranges_from_the_fermi_level": {"−1.5 to 0 eV": 0.42, "−0.3 to 0 eV": 0.43, "0 to 0.3 eV": 0.52, "0 to 1.5 eV": 0.55}, "shares_at_the_fermi_level_percent": {"Te 5p": 69, "Pd 4d": 16, "Au 5d": 5, "Te 5s": 4, "the rest": 6}, "states_at_the_fermi_level_per_eV_per_atom_of_its_element": {"Pd 4d": 0.46, "Au 5d": 0.15, "Te 5s": 0.03, "Te 5p": 0.5}}, "structure": {"cell": {"a": 5.174, "b": 4.092, "c": 7.32, "beta": 89.75}, "sites": [["Pd", "1a", 0, 0, 0], ["Au", "1f", 0, 0.5, 0.5], ["Te", "2m", 0.2536, 0, 0.6723], ["Te", "2n", 0.294, 0.5, 0.1332]], "relaxed_in": "r²SCAN+rVV10", "starting_structure": "a calculated one, made by putting other elements into a structure from the Materials Project or the Crystallography Open Database and relaxing it with the learned potential PET-OMat"}, "ground_state": {"method": "r²SCAN+rVV10", "program": "our DFT code", "energy_above_hull_meV_per_atom": 3, "magnetic_order": "none"}, "notes_on_the_results": {"notes": ["Within 1.5 eV of the Fermi level the density of states, per eV and atom and averaged over about 0.1 eV, is highest (0.66) at +1.40 eV. Within 1.5 eV of the Fermi level it is lowest (0.25) at −0.65 eV."]}, "run_times": {"this_property": ["Our DFT code, r²SCAN+rVV10 single point with density of states (6 atoms, 315 k-points, 1,872-point k-mesh for the density of states): 30 s on 16 vCPUs (AMD EPYC)."]}}